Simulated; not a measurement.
{"step": "AlH3(N(CH3)3)* → AlH2(N(CH3)3)* + H*", "covered_by": "Ta*, 25 in the cell, or 17.9 a nm²", "face": "Al₃Ta(110)", "about": "Part of a network of reactions for the thermal atomic layer deposition of Al3Ta on itself. The slab was cut from the crystal at rev-vdW-DF2's lattice (a = 3.846, c = 8.550 Å), and is 8.1 Å thick, with its lowest 57% of atoms held and Al outermost. In rev-vdW-DF2 it had the lowest surface energy of 23 endings of 9 low-index faces that aren't polar, each in its smallest cell, at chemical potentials midway between those of the film's equilibria with its two neighbouring solids. In rev-vdW-DF2's tests of this slab with Cl, CO and an adatom, a finer k-mesh than the energies' moved an energy of adsorption by up to 0.01 eV (0.7%), a wider cell (where the site was the same) by 0.01 eV (0.6%), and more held layers by 0.04 eV (2.3%), where the percentages are of those energies' mean size.", "method": "Plane-wave PAW DFT in our DFT code. rev-vdW-DF2 made the structures and vibrations, from starts that learned potentials proposed, and r²SCAN+rVV10, optB88-vdW and RPBE are single points on those structures. optB88-vdW is close kin to rev-vdW-DF2, so their agreement shows little. RPBE has no dispersion, so it binds large fragments too weakly, to the slab and to each other. A star marks what is adsorbed. Energies are electronic, with no zero-point energy unless they say so. PET-MAD ran with D3 dispersion. The slab is Al66Ta18, with its lowest 48 atoms held, in a cell of 1.40 nm² by 30 Å, with a dipole correction. Its k-mesh is 2×2 shifted for structures and 3×3 for energies, which are extrapolated from a Gaussian smearing of 0.2 eV. Each energy had a search for lower electronic states. rev-vdW-DF2's also tested for a magnet, and the other methods have spin only where it found one. In a bond or a structure the slab's atoms are marked (s) and the layer's (l), and z is from the slab's highest atom under the layer alone. Atoms count as bonded within 1.22 times the sum of their covalent radii plus 0.1 Å, and hollows of different stacking aren't told apart. Wavenumbers are with the slab held still, so by the reduced mass the stretch of a bond to one of its atoms is too low, by up to about half where that atom is much the lighter. The layer is held still too, so the stretch of a heavy atom's bond to one of its light atoms can be several times too low. The layer serves as the surface. Its atoms stay near their places in the lowest arrangement found in which all touch the slab, and none of the slab's moves by over about 1.8 Å. Each energy is taken against that layer alone. Whatever the equation names is added to the whole layer. Whether such a layer would form, or last at a process's temperature, isn't tested here. Each reactant and product is at its lowest found, in a cell of its own with the whole layer.", "the_layer_alone_in_rev-vdW-DF2": {"copies_by_their_bonds": {"Ta to 1 Al": 11, "Ta to 4 Al and 1 Ta": 6, "Ta to 5 Al": 6, "Ta to 2 Al": 2}, "contacts_of_bonding_length_between_copies": {"Ta–Ta": 77}, "it_rebuilds_the_face": "It moves atoms of the slab by up to about 1.1 Å."}, "search": "The learned potential PET-MAD began 18 scans and 40 guesses with the bonds half made, and refined the lowest. DFT tried 3 of its lowest paths, and a lower one may exist. Moves between sites are taken to be faster than the step.", "known_errors": ["Against 15 barriers of small molecules on Ru, Rh, Ir and NiAl, derived from measurements (three are those of functionals that match molecular beams, one of them RPBE), the mean absolute error was 0.41 eV (46% of the mean size) in rev-vdW-DF2, 0.50 (55%) in r²SCAN+rVV10, 0.35 (39%) in optB88-vdW and 0.16 (18%) in RPBE. On average rev-vdW-DF2 put the 7 from the gas 0.56 eV (77%) too low, the 5 splittings on the surface 0.29 eV (31%) too low and the 3 recombinations 0.28 eV (22%) too high. In rev-vdW-DF2, 29 differences between them of over 0.2 eV (0.87 on average) were 58% off, and 86% had the right sign. So rev-vdW-DF2 missed our pass mark (0.2 eV and 25%, with differences under 50% off and 85% right in sign). RPBE met it. Trends between faces are barely tested. No measured case had a halogen, a precursor or a large ligand, or was on Mo or a silicide.", "In all 26 whole reactions that were checked against tabulated enthalpies (of metal halides, carbonyls and RuO₄), all four methods put the way from the gaseous precursor to the film too far uphill, by a mean 1.6 to 1.9 eV a molecule (47% to 57% of the mean size). Their spread doesn't show this error, and how it's shared among the steps is unknown.", "That check is of clean faces. Among spectators only two values were checked, water's binding among O on Ru and CO's barrier to burning among O on Rh (with 0.44 of a layer, against the measured 0.5), and the mean absolute error was 0.18 eV (20% of the mean size) in rev-vdW-DF2, 0.33 (37%) in r²SCAN+rVV10, 0.18 (21%) in optB88-vdW and 0.27 (30%) in RPBE. These are too few for a pass.", "A lower arrangement may exist. A fragment that is no step's reactant has seldom had such a start.", "Of 161 random states and tops on covered faces, a search twice as long from another seed found one lower by over 0.1 eV for 29 (18%), by 1.12 eV at most, and only a higher one for 25. It found one for 1 of the 2 that had none.", "In 14 random cases with no spin in the narrower cells, VASP's r²SCAN+rVV10 gave the saddles' heights over their two ends within 0.008 eV of this program's on average (1.0% of their mean size), and 0.04 eV at worst."], "outcome": "On the lowest proposed path DFT found no saddle, and its start relaxed straight to the products. The top is no stationary point: DFT relaxed it with its reacting coordinates held where PET-MAD's path was highest, and with springs on any other bond within the adsorbate that was about to part.", "top_above_the_reactants_eV": {"covered": {"r²SCAN+rVV10": 0.05, "optB88-vdW": 0.13, "RPBE": 0.09}, "clean": {"rev-vdW-DF2": 0.12, "r²SCAN+rVV10": 0.12, "optB88-vdW": 0.13, "RPBE": 0.14}}, "top_above_the_free_molecule_eV": {"covered": {"r²SCAN+rVV10": -4.64, "optB88-vdW": -3.89, "RPBE": -3.08, "signs": "agree"}, "clean": {"rev-vdW-DF2": -1.48, "r²SCAN+rVV10": -1.71, "optB88-vdW": -1.4, "RPBE": -0.62}}, "rates": {"about": "By transition-state theory, at kT/h over the highest in free energy of the top and the two sides, with no tunnelling, diffusion or count of equivalent paths. Where two fragments meet, a constant is per site, and is to be multiplied by both coverages. The adsorbate's atoms vibrate harmonically on a rigid slab, with imaginary modes and those under 50 cm⁻¹ raised to that, which understates the entropy of what is loosely bound. They leave out the layer's own vibrations and the entropy of its arrangements. The products apart have no energy here, so no rise to them is counted.", "°C": [200, 300, 400], "forward": {"rev-vdW-DF2_zero_point_change_to_the_top_eV": -0.03, "rev-vdW-DF2_prefactor_over_the_top_at_300_°C_per_s": "6.8e+12", "log10_rate_constant_per_s": {"rev-vdW-DF2": [12.0, 12.2, 12.3], "r²SCAN+rVV10": [12.6, 12.6, 12.7], "optB88-vdW": [11.7, 11.9, 12.1], "RPBE": [12.1, 12.3, 12.4], "range": [0.9, 0.7, 0.6], "range_without_RPBE": [0.9, 0.7, 0.6]}}, "from_the_gas": {"about": "Of an ideal gas that is trapped at every collision, and then either leaves or takes this step, on 15 sites a nm².", "collisions_per_site_and_s_at_10_Pa": [8600.0, 7800.0, 7200.0], "log10_chance_per_collision": {"rev-vdW-DF2": [0.0, 0.0, 0.0], "r²SCAN+rVV10": [0.0, 0.0, 0.0], "optB88-vdW": [0.0, 0.0, 0.0], "RPBE": [0.0, 0.0, 0.0], "range": [0.0, 0.0, 0.0], "range_without_RPBE": [0.0, 0.0, 0.0]}}}, "in_rev-vdW-DF2": {"apart": {"AlH3(N(CH3)3)*": "Al to 5 Ta; H to 1 Ta (×2); H to 2 Ta", "H*": "H to 2 Ta"}, "along_the_path": {"top": {"eV_against_the_top_on_the_structures_mesh": 0.0, "parting_Al1–H17_Å": 1.9, "bonded": "Al to 5 Ta; H to 1 Ta; H to 2 Ta (×2)"}, "after": {"eV_against_the_top_on_the_structures_mesh": -0.19, "parting_Al1–H17_Å": 2.72, "bonded": "Al to 5 Ta; H to 1 Ta (×2); H to 2 Ta"}}, "at_the_top": {"bonds_to_the_slab_Å": {"Al1–Ta(l)": [2.74, 2.84, 2.88, 3.0, 3.01], "H15–Ta(l)": [1.92], "H16–Ta(l)": [1.95, 1.99], "H17–Ta(l)": [2.02, 2.05]}, "own_bonds_Å": {"Al1–N6": 2.11, "C2–N6": 1.49, "N6–C7": 1.49, "N6–C11": 1.48, "Al1–H15": 1.8, "Al1–H17": 1.9}, "bader_charge_e": -0.82, "bader_charges_e": {"Al1": 1.22, "C2": 0.28, "N6": -1.12, "C7": 0.27, "C11": 0.28}, "work_function_eV": {"the_layer_alone": 4.11, "with_it": 3.27}, "wavenumbers_cm-1": "247i 51 70 73 129 140 186 235 240 269 296 297 334 415 419 468 493 796 821 921 975 979 1016 1031 1068 1080 1081 1198 1210 1222 1226 1239 1385 1386 1420 1424 1426 1434 1445 1447 1450 1461 2920 2925 2930 3000 3005 3017 3029 3037 3049", "structure_Å": "Al1 0.00 0.00 3.22; C2 0.39 -1.21 5.89; H3 -0.43 -1.86 5.56; H4 1.34 -1.62 5.53; H5 0.40 -1.14 6.99; N6 0.19 0.15 5.31; C7 -1.09 0.71 5.82; H8 -1.05 0.78 6.92; H9 -1.23 1.72 5.40; H10 -1.92 0.07 5.51; C11 1.31 1.02 5.74; H12 1.34 1.08 6.84; H13 1.18 2.02 5.32; H14 2.26 0.60 5.37; H15 -1.34 -1.11 3.66; H16 2.37 -1.19 3.53; H17 -0.06 1.89 3.39; Ta(l) -1.38 2.32 1.92; Ta(l) 1.30 2.40 1.94; Ta(l) 1.70 -1.86 1.82; Ta(l) -0.11 0.19 0.38; Ta(l) -1.50 -1.88 1.91; Ta(l) 3.98 -0.50 2.60"}}, "notes": ["On the clean face, the saddle's mode hardly changes the reacting Al–H distance, so it's mainly another motion, such as a turn, a slide or an approach to the slab.", "Where a top lies below the reactants or the products, the barrier is only the rise to the higher of those."], "doubts": ["Some of these results are doubtful; see the notes after them."], "notes_on_the_results": {"doubts": ["AlH3(N(CH3)3)* is 0.45 eV higher in rev-vdW-DF2 in the lowest pose found with no bond past the usual limit.", "In rev-vdW-DF2 2 of 4 starts of AlH3(N(CH3)3)* didn't stay as they were. The lowest of those became AlH2(N(CH3)3)* + H*, 0.37 eV below the given state, which may be short-lived.", "On PET-MAD 63 of 112 starts of AlH3(N(CH3)3)* broke up, so it may split as it lands. Its state is only the lowest that stayed whole.", "Another path has a saddle in rev-vdW-DF2, at +0.46 eV from this top."]}, "run_times": ["a search for a fragment's layers with the learned potential PET-MAD (114 atoms): 4,065 s on 16 vCPUs (AMD EPYC).", "anneals by molecular dynamics, and relaxations with a learned potential, and not DFT (109 atoms): 120 s on one shared H100.", "relaxations with a learned potential, and not DFT (109 atoms): 1 s on one shared H100.", "rev-vdW-DF2 relaxation of a slab in our DFT code (109 atoms): 478 s on 16 vCPUs (AMD EPYC).", "rev-vdW-DF2 single point on a slab in our DFT code, with a search for lower electronic states, 3 runs (109 atoms): 85 to 1,186 s each on 16 vCPUs (AMD EPYC, Intel Xeon).", "a search for a fragment's poses with the learned potential PET-MAD (126 atoms): 2,257 s on 16 vCPUs (AMD EPYC).", "a search for a step's saddles with the learned potential PET-MAD (126 atoms): 1,340 s on 16 vCPUs (AMD EPYC).", "rev-vdW-DF2 search for a saddle and its ends in our DFT code, with the learned potential PET-MAD choosing the steps (126 atoms): 2,264 s on 16 vCPUs (AMD EPYC).", "r²SCAN+rVV10 single point on a slab in our DFT code, with a search for lower electronic states, 2 runs (109 to 126 atoms): 296 to 437 s each on 16 vCPUs (AMD EPYC).", "optB88-vdW single point on a slab in our DFT code, with a search for lower electronic states, 2 runs (109 to 126 atoms): 120 to 247 s each on 16 vCPUs (AMD EPYC, Intel Xeon).", "RPBE single point on a slab in our DFT code, with a search for lower electronic states, 2 runs (109 to 126 atoms): 103 to 114 s each on 16 vCPUs (AMD EPYC).", "a run of our DFT code that needed more memory (126 atoms): 340 s on 16 vCPUs (AMD EPYC).", "rev-vdW-DF2 single point on a slab in our DFT code, with a search for lower electronic states (126 atoms): 647 s on 32 vCPUs (Intel Xeon).", "rev-vdW-DF2 force constants of an adsorbate by finite differences in our DFT code, 3 runs (126 atoms): 819 to 2,493 s each on 16 vCPUs (AMD EPYC, Intel Xeon)."]}